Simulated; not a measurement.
{"formula": "AgMnOTe", "space_group": "P4/nmm", "property": "magnetic moments under pressure", "method": {"name": "r²SCAN, from cells of slightly less and more volume with the shape and atoms relaxed, at 0 K", "program": "dft", "known_error": "In our tests of r²SCAN on three strongly magnetic metals, the net moment's fall with pressure was within 12% of the measured one in two of them, but three times too small in YFe₂, and in 29 crystals whose d ln m/d ln V was 1 or more, another meta-GGA found no magnetic order in half, and typically differed by a factor of two in the rest."}, "notes": ["The values leave out spin–orbit coupling.", "The remaining notes are on the crystal's structure and ground state.", "r²SCAN can give a metal moments that are too large, or that the real one lacks, and can choose the wrong order."], "values": {"log_moment_slope_with_log_volume": 0.21, "hydrostatic_bulk_modulus_GPa": 56.6}, "structure": {"origin_choice": 2, "cell": {"a": 3.958, "c": 10.156}, "sites": [["Ag", "2c", 0.25, 0.25, 0.3655], ["Mn", "2c", 0.25, 0.25, 0.9564], ["O", "2a", 0.75, 0.25, 0], ["Te", "2c", 0.25, 0.25, 0.6769]], "relaxed_in": "r²SCAN", "starting_structure": "a calculated one from the Open Quantum Materials Database"}, "ground_state": {"method": "r²SCAN", "program": "dft", "energy_above_hull_meV_per_atom": 81, "magnetic_order": "antiferromagnetic"}, "notes_on_the_results": {"notes": ["With 2% less and more volume (steps of 0.02 in ln V), and the shape and atoms relaxed, in the same magnetic order, the pressure changes by +1.19 and −1.08 GPa, which is a bulk modulus of 56.6 GPa. Each 1% of volume changes a by 0.12% and c by 0.75%.", "The integral of the spin density's size, which is 1.12 μB per atom, changes by −0.44% when squeezed and by +0.42% when stretched, so d ln m/d ln V is 0.21."]}, "run_times": {"this_property": ["r²SCAN relaxation in a fixed cell, 5 runs (8 atoms, 588 k-points, spin-polarised): from 30 s (3 steps) to 39 s (5 steps) on 16 vCPUs, summing to 2.9 min."]}}